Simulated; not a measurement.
{"formula": "Lu(SeO3)Cl", "space_group": "Pnma", "property": "refractive index and optical absorption", "method": {"name": "r²SCAN by independent particles, moved to HSE06's gap, without excitons, local fields, phonons or spin–orbit coupling", "program": "dft", "known_error": "In our tests on 54 crystals with direct gaps over 1.2 eV, it missed the refractive index measured below the gap by 3% on average, while Abbe numbers were about a quarter too high, and absorption near the edge was often only half the measured."}, "notes": ["r²SCAN puts lutetium's filled 4f level too high, so it may form the valence top here or mix into it, where a real crystal's doesn't.", "Coordinates of k are in the reciprocal axes of the conventional cell.", "The remaining notes are on the crystal's structure and ground state.", "The gap in r²SCAN is typically 20 to 30% too narrow, by our tests."], "structure": {"cell": {"a": 7.217, "b": 6.826, "c": 8.655}, "sites": [["Lu", "4c", 0.1006, 0.25, 0.0395], ["Se", "4c", 0.2103, 0.25, 0.6345], ["Cl", "4c", 0.4314, 0.25, 0.1863], ["O", "4c", 0.2514, 0.25, 0.8247], ["O", "8d", 0.139, 0.5716, 0.0696]], "relaxed_in": "r²SCAN", "starting_structure": "a calculated one from the Materials Project"}, "values": {"refractive_index_at_long_wavelengths": 1.82, "electronic_permittivity": 3.3, "refractive_index_at_589_nm": 1.85, "refractive_index_at_589_nm_by_polarisation": {"along a": 1.8, "along b": 1.84, "along c": 1.9}, "birefringence_at_long_wavelengths": 0.091, "birefringence_at_589_nm": 0.098, "abbe_number": 42, "onset_of_direct_absorption_at_1_per_μm_eV": 6.08, "onset_above_band_gap_eV": 0.08, "onset_of_direct_absorption_at_10_per_μm_eV": 6.13, "direct_absorption_at_589_nm_per_μm": 0, "efficiency_of_an_ideal_solar_cell_0.5_μm_thick_by_direct_absorption_percent": 0.0}, "ground_state": {"method": "r²SCAN", "program": "dft", "energy_above_hull_meV_per_atom": 0, "magnetic_order": "none"}, "notes_on_the_results": {"notes": ["Every transition is moved up by 1.08 eV, which makes the least direct gap 6.08 eV, as in HSE06. The band gap in HSE06 is 6.00 eV, and without phonons nothing is absorbed between the two.", "The transition across r²SCAN's least direct gap, at a point near k = (0.41, 0.28, 0.04), is weak: its Kane energy 2|p|²/m is 0.60 eV, as a mean over polarisations (0.06 along a, 1.7 along b and 0.03 along c). That is summed over the 2 transitions within about 0.03 eV of the lowest. The first transition at that point whose mean Kane energy is 1 eV or more lies 0.48 eV higher. But absorption is strong just above that gap, so the transition across the least direct gap doesn't describe the edge.", "Some polarisation reaches 1 per μm at 6.08 eV, and at 6.22 eV all of them do, a spread of 0.13 eV. By axis, it is first reached at 6.12 eV along a, 6.08 eV along b and 6.22 eV along c.", "Up to 13 eV, the mean ε₂, smoothed by 0.1 eV, has 5 peaks, of which the lowest in energy and the most prominent are 3.7 at 7.4 eV, 5.1 at 9.2 eV, 3.8 at 11.0 eV and 4.3 at 12.5 eV.", "The onsets share the error of HSE06's gap. In our tests on crystals other than halides to which it gave 4 to 6 eV, HSE06 missed 14 measured band gaps by 0.4 eV on average, nearly always too narrow, and 28 edges of absorption by as much, either way."]}, "run_times": {"this_property": ["HSE06 single point with band energies (24 atoms, 3×3×3 k-mesh, bands at 9 k-points): 63 s on 16 vCPUs (AMD EPYC).", "r²SCAN single point with independent-particle optics, 2 runs (24 atoms, 48 k-points): 31 s (1 k-point for the optics, 71 empty bands) and 8.2 min (105 empty bands, k·p interpolation between the k-points) on 4 vCPUs (AMD EPYC).", "Together these used 52 vCPU-minutes."]}}